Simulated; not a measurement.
{"formula": "FeTaTe4", "space_group": "Pmn2_1", "property": "band gap", "method": {"name": "HSE06, without phonons or spin–orbit coupling", "program": "dft", "known_error": "In our tests HSE06 left no gap in two magnets that are measured to have one of about 1 eV or more."}, "notes": ["The calculation keeps the crystal's symmetry, so it could miss a gap that needs orbitals or charges to order, or atoms to pair.", "Spin–orbit coupling, which is left out, can open a gap in a partly filled 4d or 5d shell.", "The remaining notes are on the crystal's structure and ground state.", "r²SCAN+rVV10 can give a metal moments that are too large, or that the real one lacks, and can choose the wrong order."], "caution": "The crystal's structure or ground state is in some doubt; see the notes after the results.", "values": {"band_gap_eV": 0.0}, "structure": {"cell": {"a": 3.668, "b": 12.533, "c": 13.406}, "sites": [["Fe", "2a", 0, 0.0393, 0], ["Fe", "2a", 0, 0.2577, 0.4866], ["Ta", "2a", 0, 0.5557, 0.9996], ["Ta", "2a", 0, 0.7713, 0.4901], ["Te", "2a", 0, 0.0661, 0.3988], ["Te", "2a", 0, 0.1707, 0.8477], ["Te", "2a", 0, 0.3516, 0.1046], ["Te", "2a", 0, 0.3877, 0.642], ["Te", "2a", 0, 0.5673, 0.3873], ["Te", "2a", 0, 0.6973, 0.8512], ["Te", "2a", 0, 0.8477, 0.0873], ["Te", "2a", 0, 0.9158, 0.6359]], "relaxed_in": "r²SCAN+rVV10", "starting_structure": "a guess, made by putting other elements into another crystal's structure, and relaxing or resizing it with learned potentials"}, "ground_state": {"method": "r²SCAN+rVV10", "program": "dft", "energy_above_hull_meV_per_atom": 19, "band_gap_eV": 0.0, "band_gap_with_spin_orbit_eV": 0.0, "magnetic_order": "antiferromagnetic", "kind_of_order_is_decided_in_this_method": false}, "notes_on_the_results": {"notes": ["The remaining notes are on the crystal's structure and ground state.", "The magnetic order is undecided, since the lowest states are too close to rank with confidence."]}, "run_times": {"this_property": ["HSE06 single point with band energies, 2 runs (24 atoms, 24 k-points, bands at 9 k-points, spin-polarised): 3.5 to 4.1 min each on 32 vCPUs (AMD EPYC).", "PBEsol+U single point, 8 runs (24 atoms, 4 k-points, spin-polarised): 17 to 92 s each on 4 vCPUs (AMD EPYC), summing to 7.3 min.", "PBEsol+U search for the lowest filling of the orbitals (24 atoms, 4 k-points, spin-polarised, light settings): 1.9 min on 4 vCPUs (AMD EPYC).", "Together these used 4.7 vCPU-hours."]}}